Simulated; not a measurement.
{"formula": "Y4AgGa12", "space_group": "Im-3m", "property": "Bader charges", "method": {"name": "r²SCAN, with Bader's analysis of the density", "program": "our DFT code", "known_error": "In our tests on over 100 crystals, our DFT code's and VASP's mean charges of an element differed by 0.01 e in the median, and by about 0.3 e at most, in perchlorates, where our DFT code's match a calculation with all the electrons."}, "notes": ["A Bader charge is not an oxidation state: in a salt it's usually smaller, and in an alloy it also counts how the atoms share the space.", "Our own script averages the atoms' charges, and gives any maximum of the density on a bond between two like atoms of a non-metal or metalloid to those atoms.", "Electrons between the atoms, as in an electride, count as an atom's unless the density has a maximum there."], "structure": {"cell": {"a": 8.641}, "sites": [["Y", "8c", 0.25, 0.25, 0.25], ["Ag", "2a", 0, 0, 0], ["Ga", "12d", 0.25, 0, 0.5], ["Ga", "12e", 0.3067, 0, 0]], "relaxed_in": "r²SCAN", "starting_structure": "a calculated one from the Alexandria database"}, "values": {"mean_charges_e": {"Y": 1.57, "Ag": -0.55, "Ga": -0.48}, "mean_basin_volumes_Å3": {"Y": 15.9, "Ag": 21.2, "Ga": 19.8}}, "ground_state": {"method": "r²SCAN", "program": "our DFT code", "energy_above_hull_meV_per_atom": 14, "magnetic_order": "none"}, "run_times": {"this_property": ["Our DFT code, r²SCAN single point with Bader charges (17 atoms, 7×7×7 k-mesh): 34 s on 4 vCPUs (AMD EPYC)."]}}